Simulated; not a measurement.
{"property": "migration barrier of a dopant or an impurity", "host": "Al2O3", "host_structure": "θ-phase", "guest": "Mo", "defect": "interstitial Mo", "charge": 2, "unpaired_electrons": 2, "choice_of_charge": "A rough first look in r²SCAN tried the charges +6, +5, +4, +3 and +2. This one was taken as the lowest of those over part of the gap. It needn't be the stable one at a given Fermi level.", "definition": "The highest point of the lowest path that was found on which the guest can travel without end in at least one direction, counted from the defect's lowest form (a form is a relaxed local minimum), at a fixed charge and spin. As for diffusion in equilibrium, the path needn't pass through that form, though a guest that starts there has to get out of it first. The guest may take a host atom's site while that atom stays beside it (within 3.3 Å for the lowest form, unless the path has a lower one, and about 4.7 Å on the way, or 0.3 Å more in the larger cell). It leaves out the energy to form the defect, and any trapping at others.", "method": "Plane-wave PAW DFT in our DFT code, on the host's r²SCAN lattice, with the supercell fixed and all atoms free. Forms were relaxed from many starts and joined by climbing-image elastic bands, in r²SCAN at 420 eV, in 100 sites with one mean-value k-point. The search then went on from its low forms and hops in 240 sites with the Γ point. In all it took 333 relaxations and 320 bands in r²SCAN. r²SCAN's barrier is from single points on the deciding structures, at 520 eV with one mean-value k-point. HSE06's adds to each of those the change from r²SCAN to HSE06 in the 100-site cell, where both relaxed the forms and the bands. HSE06 had no search of its own. The number of unpaired electrons was held, and a path on which it changes could be lower. A charged cell has a uniform background, and no correction, which would nearly cancel in a barrier. There is no zero-point, thermal, spin–orbit or added dispersion term.", "known_errors": "Against measured barriers of interstitials, r²SCAN missed 13 in covalent semiconductors, mostly silicon, by 0.11 eV on average (at worst 0.75 too low); 5 of H, Li and He in TiO₂, SnO₂ and In₂O₃ by 0.42 eV on average (at worst 1.15 too low); and 10 loosely measured ones, most in nitrides, by 0.43 eV on average (at worst 1.15 too low). HSE06 did about as well. None was of a halogen or in HfO₂, ZrO₂ or Al₂O₃, and a measured barrier can include trapping or be along a harder direction. The search can miss a lower form or path. A second one, with other random starts and twice the effort, moved 3 of 97 barriers by over 0.1 eV. VASP, on the same structures, came within 0.02 eV of 18 r²SCAN barriers of closed-shell defects in hosts with a gap, on average, and 0.11 at worst.", "migration_barrier_eV": {"r2SCAN": 0.83, "HSE06": 0.94}, "r2SCAN_barrier_is_for_travel": "along [0 1 0]", "directions": {"about": "These are r²SCAN's as relaxed, and those by extent count from form A. Directions and planes are in the conventional cell, and stand for their equivalents, which together may span more dimensions than one path does. All but the lowest had a lighter search, and so are upper bounds.", "r2SCAN_barriers_by_extent_of_travel_eV": {"along [0 1 0]": 0.83, "within the (1 0 0) plane": 1.82, "in all three dimensions": 2.06}}, "path": {"about": "Structures and energies here are r²SCAN's as relaxed, before the final single points, and energies count from form A. A letter stands for all of a form's copies by symmetry, and a hop may be taken either way. Up to five of the lowest forms are listed, with those on the path. Other atoms than those named may lie well off their sites.", "forms": {"A": {"r2SCAN_energy_eV": 0.0, "is": "Mo 0.9 Å from a site of Al, with a displaced Al atom 2.5 Å from it. Nearest to the guest are 2 O at 1.94 to 2.01 Å and 4 O at 2.27 to 2.33 Å."}, "B": {"r2SCAN_energy_eV": 0.09, "is": "Mo 0.9 Å from a site of Al, with a displaced Al atom 2.5 Å from it. Nearest to the guest are 2 O at 1.93 to 2.02 Å and 4 O at 2.29 to 2.31 Å."}, "C": {"r2SCAN_energy_eV": 0.12, "is": "Mo on a site of Al, with a displaced Al atom 2.8 Å from it. Nearest to the guest are 6 O at 2.06 to 2.15 Å."}, "D": {"r2SCAN_energy_eV": 0.18, "is": "Mo between the sites, with a displaced Al atom 2.5 Å from it. Nearest to the guest are 6 O at 1.98 to 2.26 Å and 2 Al at 2.44 to 2.45 Å."}, "E": {"r2SCAN_energy_eV": 0.21, "is": "Mo 0.9 Å from a site of Al, with a displaced Al atom 2.6 Å from it. Nearest to the guest are 2 O at 1.89 to 2.04 Å and 4 O at 2.31 to 2.33 Å."}, "F": {"r2SCAN_energy_eV": 0.65, "is": "Mo between the sites. Nearest to the guest are 5 O at 1.98 to 2.43 Å."}, "G": {"r2SCAN_energy_eV": 0.69, "is": "Mo between the sites. Nearest to the guest are 2 O at 1.99 Å, 4 O at 2.28 to 2.32 Å and 2 Al at 2.44 Å."}}, "hops": [{"hop": 1, "between": ["G", "F"], "largest_moves": "Al by 0.7 Å", "r2SCAN_energies_along_it_eV": [0.69, 0.74, 0.83, 0.71, 0.65], "is_the_highest": true}, {"hop": 2, "between": ["F", "F"], "largest_moves": "Mo by 1.0 Å", "r2SCAN_energies_along_it_eV": [0.65, 0.72, 0.75, 0.74, 0.65]}], "a_sequence_of_hops_that_repeats": [1, 1, 2], "at_the_highest_saddle": "Nearest to the guest are 2 O at 2.00 Å, 4 O at 2.23 to 2.36 Å and 2 Al at 2.48 Å.", "r2SCAN_top_of_the_lowest_path_found_that_passes_through_A_as_relaxed_eV": 0.84}, "other_spins_with_energies_over_this_lowest_form": [{"unpaired_electrons": 0, "is_a_closed_shell": true, "lowest_form_eV": {"r2SCAN_in_the_smaller_cell": 0.84}, "top_of_its_path_eV": {"r2SCAN_in_the_smaller_cell": 1.21}}], "r2SCAN_as_relaxed_by_sites_in_the_supercell_eV": {"100": 0.86, "240": 0.83, "100, for the larger cell's form and saddle": 0.86}, "structures": {"about": "The cells are the host's r²SCAN ones. The atoms are those within 4.5 Å of the guest, in Å from it, as r²SCAN relaxed them. The saddle needn't lie beside the lowest form.", "space_group": "C2/m (12)", "conventional_cell_ang": [[11.807, 0.0, 0.0], [0.0, 2.909, 0.0], [-1.365, 0.0, 5.451]], "supercell_ang": [[2.729, 8.728, -10.903], [2.729, -8.728, -10.903], [-13.171, 0.0, 5.451]], "lowest_form": ["Mo 0.00 0.00 0.00", "O 0.68 0.02 -1.81", "O -0.71 -0.05 1.88", "O -1.85 -1.29 -0.28", "O -1.82 1.33 -0.30", "O 1.87 -1.35 0.30", "O 1.87 1.36 0.29", "Al -2.30 0.07 1.05", "Al 2.44 0.02 -1.01", "Al -0.82 -2.75 -0.14", "Al -0.81 2.80 -0.14", "O 0.45 -2.87 -1.45", "O 0.45 2.90 -1.45", "O -0.55 -2.83 1.62", "O -0.44 2.88 1.59", "Al 0.65 -1.44 -2.93", "Al 0.65 1.47 -2.93", "Al -0.82 1.52 2.86", "Al -0.70 -1.50 2.91", "Al 2.32 1.46 2.04", "Al 2.36 -1.43 2.04", "O -1.22 -1.44 -3.10", "O -1.21 1.47 -3.10", "O 2.52 -1.50 -2.20", "O 2.53 1.53 -2.20", "O -2.63 1.40 2.28", "O 1.05 1.44 3.32", "Al 2.25 -2.91 -0.83", "O 1.10 -1.45 3.33", "Al 2.25 2.94 -0.83", "O -3.00 -1.28 2.18", "O -3.99 0.05 0.29", "Al -2.14 0.02 -3.40", "Al -3.61 -1.48 -0.93", "O 3.30 0.02 2.32", "Al -3.65 1.52 -0.90", "O -3.47 0.02 -2.18", "O 4.16 0.02 -0.47", "O 1.00 0.02 -4.10", "O -0.92 -0.02 4.20"], "highest_saddle": ["Mo 0.00 0.00 0.00", "O 1.69 -0.77 -0.73", "O -1.67 0.95 0.54", "O 0.24 -0.51 2.16", "O -1.21 -1.87 0.48", "O -0.35 0.66 -2.21", "O 1.11 2.00 -0.58", "Al -1.96 0.83 -1.27", "Al 2.18 -0.63 1.00", "Al -1.77 -0.61 1.85", "Al 1.67 0.81 -1.96", "Al -1.67 -2.04 -1.24", "Al 1.57 2.25 1.12", "O 2.65 0.94 1.47", "O -0.31 -2.09 -2.41", "O -2.74 -0.68 -1.54", "O 0.21 2.28 2.28", "Al 1.60 -2.21 -1.89", "Al -1.69 2.38 1.73", "O -1.78 0.84 3.05", "O 1.67 -0.63 -3.20", "O 2.57 -2.22 1.43", "Al 0.11 0.85 3.63", "O 1.20 -3.55 -0.68", "O -3.51 -0.63 1.36", "O 3.42 0.84 -1.51", "Al -0.21 -0.67 -3.77", "O -2.67 2.36 -1.53", "O -1.29 3.75 0.53", "Al 1.55 -3.57 1.04", "O -1.75 -2.07 3.02", "O 0.24 -3.49 2.27", "Al 0.13 -2.09 3.64", "O 1.63 2.26 -3.15", "Al -1.56 -3.53 1.67", "Al -1.67 3.75 -1.18", "O 3.43 -2.18 -1.57", "O -0.35 3.67 -2.40", "Al 1.47 3.74 -1.82", "O -3.51 2.34 1.39", "Al -0.21 2.32 -3.83", "Al 4.27 -0.68 -1.22"]}, "warnings_in_any_run_including_those_set_aside": {"cutoff_below_recommended": "The cutoff of 420 eV is below the recommended 500 eV.", "changed_orbitals": "An atom's p, d or f electrons moved to other orbitals or atoms between two SCF runs.", "changed_spin": "The magnetic moment of an atom or the cell changed by 0.3 Bohr magnetons between two SCF runs.", "changed_order": "The magnetic order differs from the initial order or from that of an earlier SCF run.", "neb_electronic_states": "The barrier may be based on energies from two different electronic states.", "neb_end_point": "The first end point is at least 0.303 eV higher than another geometry on the same side of the energy maximum, so the barrier from this end point is underestimated.", "band_order_not_read": "Two electronic states cross at the path's highest point."}, "run_times": ["a first look at one charge, with several r²SCAN relaxations side by side, in our DFT code (101 atoms): 272 s on 16 vCPUs (AMD EPYC).", "a stretch of the search, which is many r²SCAN relaxations and elastic bands, in our DFT code, 9 runs (101 to 241 atoms): 1,170 to 7,030 s each on 16 vCPUs (AMD EPYC).", "r²SCAN single point, in our DFT code, 7 runs (101 atoms): 9 to 21 s each on 16 vCPUs (AMD EPYC).", "r²SCAN single point, at the higher cutoff and on the finer mesh, in our DFT code, 5 runs (241 atoms): 71 to 98 s each on 16 vCPUs (AMD EPYC).", "relaxations in r²SCAN and then in HSE06, in our DFT code, 3 runs (101 atoms): 151 to 221 s each on 16 vCPUs (AMD EPYC).", "elastic bands in r²SCAN and then in HSE06, with their ends' relaxations, in our DFT code, 2 runs (101 atoms): 593 to 980 s each on 16 vCPUs (AMD EPYC).", "HSE06 single point, in our DFT code (101 atoms): 95 s on 16 vCPUs (AMD EPYC)."]}